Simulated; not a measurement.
{"formula": "Rb2NpCl8", "space_group": "C2/m", "property": "electric field gradients and quadrupole couplings", "method": {"name": "r²SCAN+U (U = 1 eV on Np)", "program": "dft", "known_error": "In our tests on 74 crystals, none a known magnet or with a U, 83 quadrupole couplings lay typically 10% from the measured ones, but small ones can be far off, and in four salts with nearly degenerate d orbitals Fe's Mössbauer splittings were mostly 1.6 to 3 times too large."}, "notes": ["The gradients are for atoms at rest. Vzz is the tensor's principal value of largest size. A coupling is the size of eQVzz/h, for the isotope's tabulated quadrupole moment Q (Stone, IAEA, INDC(NDS)-0833, 2021). A site's number counts its element's sites in the structure's order.", "Spin–orbit coupling is left out, which can move the gradients at and beside Np. In our tests it moved some heavy elements' by next to nothing, and Bi's in Bi₂Se₃ by over half.", "The gradients are those of the magnetic state, whose order, uneven filling of the orbitals or slight distortion can give a site a gradient or an asymmetry that the structure's symmetry forbids. Where it makes a site's atoms differ, the largest is given. An NQR line leaves out the hyperfine field of that order, which would split it.", "The remaining notes are on the crystal's structure and ground state.", "The ground state's moments on neptunium are the spins alone, without the orbital moments that spin–orbit coupling brings. The real moments on neptunium, and their order, may be quite different, or they may vanish.", "r²SCAN+U can choose the wrong magnetic order, or give one to a crystal that really has none."], "caution": "The crystal's structure or ground state is in some doubt; see the notes after the results.", "structure": {"cell": {"a": 14.252, "b": 9.295, "c": 8.625, "beta": 124.69}, "sites": [["Rb", "4i", 0.2182, 0, 0.6025], ["Np", "2a", 0, 0, 0], ["Cl", "4i", 0.0616, 0, 0.7674], ["Cl", "4i", 0.4145, 0, 0.4161], ["Cl", "8j", 0.1534, 0.1936, 0.2174]], "relaxed_in": "r²SCAN+U (U = 1 eV on Np)", "starting_structure": "a calculated one from the Alexandria database"}, "values": {"sites": {"Rb": {"Vzz_1e21_V_per_m2": 0.94, "asymmetry": 0.53, "isotope": "87Rb", "quadrupole_coupling_size_MHz": 3.03, "highest_NQR_line_MHz": 1.58}, "Np": {"Vzz_1e21_V_per_m2": null}, "Cl1": {"Vzz_1e21_V_per_m2": 5.5, "asymmetry": 0.3, "Vzz_axis": "towards a neighbouring Np", "isotope": "35Cl", "quadrupole_coupling_size_MHz": 10.9, "highest_NQR_line_MHz": 5.51}, "Cl2": {"Vzz_1e21_V_per_m2": 56.0, "asymmetry": 0.03, "Vzz_axis": "towards a neighbouring Cl", "isotope": "35Cl", "quadrupole_coupling_size_MHz": 111, "highest_NQR_line_MHz": 55.3}, "Cl3": {"Vzz_1e21_V_per_m2": 5.33, "asymmetry": 0.25, "Vzz_axis": "towards a neighbouring Np", "isotope": "35Cl", "quadrupole_coupling_size_MHz": 10.5, "highest_NQR_line_MHz": 5.32}}}, "ground_state": {"method": "r²SCAN+U", "program": "dft", "energy_above_hull_meV_per_atom": 30, "magnetic_order": "ferromagnetic", "kind_of_order_is_decided_in_this_method": false}, "notes_on_the_results": {"notes": ["In 10²¹ V/m², Vzz comes out as −9.66 (asymmetry 0.39) at Np. That isn't given as a value, since the f shell may be partly filled, and this calculation can't be relied on for which of its orbitals are filled.", "By Löwdin's projections, Cl1's p orbital along the axis of Vzz holds 1.74 electrons, and the two across it 1.87 each on average; Cl2's p orbital along the axis of Vzz holds 1.05 electrons, and the two across it 1.99 each on average; Cl3's p orbital along the axis of Vzz holds 1.75 electrons, and the two across it 1.87 each on average. These counts move charge from anions to cations, so they compare only between sites with like neighbours, and to about 0.03 electron. In our tests such counts followed large changes of a gradient, but not always those of about 10%.", "The remaining notes are on the crystal's structure and ground state.", "The magnetic order is undecided, since the lowest states are too close to rank with confidence. The spins lie 8.5 Å or more apart and hardly couple, so they would be paramagnetic at all but the lowest temperatures.", "The gap depends on the order: in r²SCAN+U and on the same k-points, another state, with opposed spins and no net moment, has a gap that is 0.08 eV wider.", "The electrons with a U may settle in several states, and this is the lowest that a search found in this cell."]}, "run_times": {"this_property": ["r²SCAN+U single point with electric field gradients (11 atoms, 100 k-points, spin-polarised): 50 s on 16 vCPUs (Intel Xeon).", "r²SCAN+U single point (11 atoms, 100 k-points, spin-polarised): 42 s on 16 vCPUs (Intel Xeon).", "Together these used 25 vCPU-minutes."]}}